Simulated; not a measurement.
{"formula": "Hf4Ni15Sn", "space_group": "P4/mmm", "property": "orbital make-up of the electronic states", "method": {"name": "r²SCAN, with Löwdin's projections of the states", "program": "our DFT code", "known_error": "In our tests on 61 crystals, our DFT code and VASP agreed within 0.05 eV on a centre and 1 point on a share nine times in ten, but another choice of orbitals often changes a share by 10 to 60% of itself, and typically moves a centre by 0.1 eV, or by 0.3 for an early metal's d and 0.7 for a metal's p."}, "notes": ["Our DFT code projects the states on free atoms' orbitals, made orthogonal by Löwdin's method, and our own script averages over energy, so counts and shares are approximate.", "A shell's centre is the mean energy of the middle 80% of its filled states, over all its element's atoms, and its marks are the means around their 10% and 90% points. Its count includes its share of the bonds, so a formally empty shell has one too.", "Energies are from the Fermi level, and states are counted down to −12 eV, or −17 for Hf 5d, Sn 5s and Sn 5p. A shell may have gaps between its marks, so its centre is a mean and needn't be a level. Weight in a distant band can pull a mark far out, and the centre too.", "Densities of states are of both spins, and are converged to about 5%, except beside narrow peaks and in dips. Those at the Fermi level are averaged over about 0.1 eV, so beside a steep edge they take in its tail.", "The rest of the states lies in shells that aren't named, such as most elements' outer s, or in no orbital, as between the atoms. Most metals' empty p shells aren't projected on, so their neighbours' counts and shares take in part of that weight.", "These states are calculated without spin–orbit coupling, which would split Hf 5d and Sn 5p."], "structure": {"cell": {"a": 3.692, "c": 18.447}, "sites": [["Hf", "2g", 0, 0, 0.1991], ["Hf", "2g", 0, 0, 0.3995], ["Ni", "1c", 0.5, 0.5, 0], ["Ni", "2e", 0, 0.5, 0.5], ["Ni", "2h", 0.5, 0.5, 0.1997], ["Ni", "2h", 0.5, 0.5, 0.4001], ["Ni", "4i", 0, 0.5, 0.1004], ["Ni", "4i", 0, 0.5, 0.3001], ["Sn", "1a", 0, 0, 0]], "relaxed_in": "r²SCAN", "starting_structure": "a calculated one from the Alexandria database"}, "values": {"filled_shells": {"Hf 5d": {"electrons_per_atom": 3.3, "centre_eV": -3.55, "lower_mark_eV": -5.3, "upper_mark_eV": -1.5}, "Ni 3d": {"electrons_per_atom": 8.9, "centre_eV": -2.3, "lower_mark_eV": -3.9, "upper_mark_eV": -1.0}, "Sn 5s": {"electrons_per_atom": 1.5, "centre_eV": -8.86, "lower_mark_eV": -11.0, "upper_mark_eV": -3.2}, "Sn 5p": {"electrons_per_atom": 3.0, "centre_eV": -4.8, "lower_mark_eV": -7.3, "upper_mark_eV": -1.9}}, "states_at_the_fermi_level_per_eV_per_atom": 0.094, "mean_states_per_eV_per_atom_in_ranges_from_the_fermi_level": {"−1.5 to 0 eV": 1.09, "−0.3 to 0 eV": 0.088, "0 to 0.3 eV": 0.17, "0 to 1.5 eV": 0.7}, "shares_at_the_fermi_level_percent": {"Ni 3d": 52, "Sn 5p": 14, "Hf 5d": 10, "Sn 5s": 1, "the rest": 24}, "states_at_the_fermi_level_per_eV_per_atom_of_its_element": {"Hf 5d": 0.046, "Ni 3d": 0.065, "Sn 5s": 0.017, "Sn 5p": 0.25}}, "ground_state": {"method": "r²SCAN", "program": "our DFT code", "energy_above_hull_meV_per_atom": 15, "magnetic_order": "none"}, "notes_on_the_results": {"notes": ["Within 1.5 eV of the Fermi level the density of states, per eV and atom and averaged over about 0.1 eV, is highest (2.61) at the lower end of that range. Within 1.5 eV of the Fermi level it is lowest (0.087) at −0.15 eV."]}, "run_times": {"this_property": ["Our DFT code, r²SCAN single point with density of states (20 atoms, 300 k-points, 1,296-point k-mesh for the density of states): 2.2 min on 16 vCPUs (Intel Xeon)."]}}